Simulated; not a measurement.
{"material": "amorphous Ta₄₁Hf₃₃Ge₂₆ oxide", "nominal_atomic_percent": {"Ge": 8.11, "Hf": 10.3, "O": 68.8, "Ta": 12.79}, "how_its_cells_were_made": "The learned potential PET-MAD-S 1.6 cooled 6 melts of about 99 atoms (starting temperature 4300 to 4500 K) at 94 to 98 K/ps, with its pressure corrected to DFT's, to 45% of their starting temperature, and then to 300 K in a few ps. VASP, in r²SCAN+rVV10 without spin, then relaxed each glass's atoms and volume at 0 K. Springs kept the hot anions from pairing. So fast a quench leaves more disorder than a real glass has, and the composition may really crystallise or unmix.", "cell": "Number 2 of 6. One cell's values scatter about the glass's.", "atoms_in_the_cell": {"Ge": 8, "Hf": 10, "O": 66, "Ta": 12}, "structure": {"method": "A learned potential's quench, last relaxed in r²SCAN+rVV10 by our DFT code.", "cubic_cell_side_angstrom": 11.077, "positions_angstrom": {"Ge": [[0.16, 2.81, 10.16], [0.11, 10.72, 10.45], [6.37, 1.58, 7.45], [2.86, 5.66, 4.66], [8.04, 5.29, 0.15], [10.0, 9.72, 1.8], [1.24, 5.28, 0.79], [6.52, 9.78, 8.56]], "Hf": [[1.13, 8.74, 4.07], [2.31, 0.4, 5.47], [8.44, 8.67, 6.54], [2.98, 2.0, 8.43], [4.14, 9.5, 3.31], [9.06, 1.16, 5.85], [5.08, 4.54, 7.26], [2.62, 0.75, 0.94], [7.58, 2.84, 2.4], [2.46, 8.43, 0.63]], "O": [[2.58, 4.21, 1.08], [1.0, 7.78, 7.68], [7.16, 3.97, 0.85], [9.73, 3.21, 2.06], [4.22, 10.75, 5.11], [10.52, 0.19, 2.43], [0.54, 5.03, 6.74], [6.7, 9.92, 0.01], [8.39, 9.55, 2.47], [9.21, 5.81, 1.37], [2.65, 8.16, 2.7], [5.82, 0.31, 8.54], [4.15, 7.38, 0.31], [1.34, 6.86, 0.18], [1.61, 6.88, 4.9], [4.6, 8.01, 4.63], [6.63, 3.29, 8.17], [3.11, 1.15, 10.22], [0.17, 1.3, 4.97], [5.75, 6.33, 7.66], [2.83, 0.07, 7.52], [10.52, 8.3, 5.3], [3.46, 1.99, 4.31], [5.95, 2.6, 3.49], [0.08, 4.34, 10.96], [5.7, 11.04, 3.21], [2.61, 9.03, 9.71], [2.0, 4.09, 4.62], [7.26, 7.22, 5.47], [7.05, 6.73, 0.03], [9.09, 10.36, 5.8], [9.62, 2.5, 9.62], [3.83, 5.08, 3.3], [5.75, 8.74, 2.03], [3.93, 2.09, 1.75], [8.6, 4.63, 6.79], [10.13, 2.69, 6.94], [5.53, 8.6, 9.37], [3.88, 3.74, 8.55], [10.65, 3.63, 4.29], [9.75, 10.0, 0.07], [1.24, 2.83, 8.84], [8.18, 1.52, 7.73], [2.01, 2.23, 6.51], [1.49, 9.72, 5.93], [7.55, 1.08, 1.45], [6.89, 1.09, 5.74], [0.44, 10.45, 8.79], [1.4, 2.22, 2.51], [6.3, 9.14, 6.82], [10.99, 8.51, 2.49], [3.71, 10.2, 1.3], [0.64, 5.44, 2.47], [0.48, 1.32, 0.02], [8.48, 4.87, 9.58], [9.42, 7.1, 7.33], [3.86, 5.81, 6.09], [4.82, 2.1, 6.63], [8.21, 9.47, 8.38], [9.73, 6.0, 4.63], [8.79, 1.75, 3.94], [1.26, 10.14, 0.59], [7.99, 4.59, 3.55], [6.24, 4.46, 5.56], [2.19, 10.48, 3.61], [3.62, 8.47, 7.25]], "Ta": [[8.62, 3.44, 8.29], [2.04, 9.41, 8.02], [0.6, 3.36, 5.96], [5.23, 1.33, 4.66], [5.81, 8.1, 0.13], [6.91, 10.45, 1.79], [3.04, 3.36, 2.76], [5.03, 7.67, 6.44], [11.03, 6.9, 6.44], [7.78, 5.42, 5.29], [10.67, 1.88, 3.16], [9.95, 5.06, 2.99]]}}, "density": {"method": "The volume that VASP's r²SCAN+rVV10 gave after the learned potential's quench.", "known_error": "It was 4% from the measured density (root mean square) in 45 oxide glasses and dense films.", "g_per_cm3": 6.83}, "thermal_conductivity": {"method": "Calculated by the harmonic theory of Allen and Feldman, in r²SCAN+rVV10 without spin, by our plane-wave PAW DFT code. That relaxed the cell's atoms again at its volume, to 0.003 eV/Å, and found its force constants by perturbation theory, at 500 eV and Γ. They were interpolated to 4×4×4 wavevectors, with the long-ranged forces of the Born charges. A mode's diffusivity sums its couplings to the others by the heat flux, and we gave that sum's delta function a Gaussian's standard deviation of 1.2 meV, which is four spacings of the lower half of the modes. The modes have Bose–Einstein statistics, and the structure is frozen at every temperature. Anharmonicity, the long free paths of sound waves, any electrons' heat and a film's interfaces are left out.", "known_error": "It usually reads low, and it failed its check on films. For about 55 bulk oxide glasses at room temperature, it gave a median 0.8 of the measured value, and 0.65 to 1.1 for eight in ten. About a quarter of those were measured as diffusivities, which we multiplied by our own heat capacities. For 19 oxide and nitride films the median was 0.8 too, but that range was 0.5 to 1.6, and it predicted the changes between one laboratory's films no better than assuming none. In–Zn and In–Ga–Zn oxides read 0.45 to 0.75, and no oxide of Hf or Zr could be checked. Other temperatures are nearly unchecked, and the cold values can be much lower still, as Si₃N₄'s was at 100 K.", "at_300_k_w_per_m_k": 0.556, "along_x_y_and_z_at_300_k_w_per_m_k": [0.531, 0.59, 0.547], "by_temperature_w_per_m_k": {"100 K": 0.289, "150 K": 0.386, "200 K": 0.459, "250 K": 0.514, "300 K": 0.556, "400 K": 0.611, "500 K": 0.644, "600 K": 0.664}}, "dielectric_response": {"method": "Perturbation theory in r²SCAN+rVV10 by our DFT code, on a shifted 2×2×2 mesh, with the ions' part from the harmonic modes at Γ. One soft mode can dominate that part in a cell.", "known_error": "These weren't themselves checked against measurements. In 356 oxide cells both constants were a median 2% above those of a method in VASP, whose static constant erred by about 25% against measured oxides. That one was 1.6 to 1.8 times too high for five of nine films with much La or Zr, and only 0.4 to 0.6 of the four highest measured constants, those of Nb₂O₅, SrTa₂O₆, LaLuO₃ and a bismuth borate.", "electronic_dielectric_constant": 3.69, "static_dielectric_constant": 12.6, "mean_born_charges_e": {"Ge": 3.72, "Hf": 4.87, "O": -2.22, "Ta": 5.65}}, "run_times": ["r²SCAN+rVV10 relaxation, perturbation theory with a field and Allen–Feldman sums in our DFT code (96 atoms): 634 s on 16 vCPUs (AMD EPYC)."]}